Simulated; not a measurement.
{"formula": "Ca3Ta3WN8", "space_group": "R-3m", "property": "plasma frequency and Fermi velocity", "method": {"name": "r²SCAN", "program": "The DFT code and BoltzTraP2 26.3.1", "known_error": "In our tests on 28 metals, its plasma frequencies missed the measured ones by 13% in the median and were mostly too high, most of all in the magnets Fe and FeSn, at 1.7 and 2.6 times the measured."}, "notes": ["BoltzTraP2 interpolated the bands from 344 irreducible k-points. The sums over the Fermi surface are at 300 K, without spin–orbit coupling. The plasma frequency is Drude's, unscreened. All electrons are taken to have one mean free path λ, which isn't calculated. Correlations that make electrons heavier are left out."], "structure": {"cell": {"a": 6.204, "c": 16.841}, "sites": [["Ca", "9d", 0.5, 0, 0.5], ["Ta", "9e", 0.5, 0, 0], ["W", "3a", 0, 0, 0], ["N", "6c", 0, 0, 0.2618], ["N", "18h", 0.1641, 0.8359, 0.0673]], "relaxed_in": "r²SCAN", "starting_structure": "a calculated one from the Alexandria database"}, "values": {"plasma_frequency_eV": 3.9, "rms_fermi_velocity_1e5_m_per_s": 4.35, "resistivity_times_mean_free_path_1e-16_ohm_m2": 15.2, "lowest_plasma_frequency_eV": 2.62, "highest_plasma_frequency_eV": 4.4, "resistivity_times_mean_free_path_along_best_axis_1e-16_ohm_m2": 12.1, "resistivity_times_mean_free_path_along_worst_axis_1e-16_ohm_m2": 31.4}, "ground_state": {"method": "r²SCAN", "program": "dft", "energy_above_hull_meV_per_atom": 95, "magnetic_order": "none"}, "notes_on_the_results": {"notes": ["The plasma frequency is 4.40 eV in the ab plane and 2.62 along c, with a root mean square of 3.90. On their own k-mesh, these sums have 0.38 states per eV and atom at the Fermi level.", "The resistivity times λ is 12.1 × 10⁻¹⁶ Ω m² in the ab plane and 31.4 along c, with a harmonic mean of 15.2."]}, "run_times": {"this_property": ["r²SCAN single point with band energies, 5 runs (15 atoms, 320 k-points): from 12 s (bands at 49 k-points) to 23 s (bands at 320 k-points) on 16 vCPUs (AMD EPYC), summing to 87 s.", "BoltzTraP2, band interpolation and Boltzmann transport, 3 runs (15 atoms, 5 bands): from 4 s (49 irreducible k-points) to 7 s (344 irreducible k-points) on 4 vCPUs (AMD EPYC), summing to 16 s.", "Together these used 24 vCPU-minutes."]}}